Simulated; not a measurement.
{"material": "amorphous Si₅₆N₄₄ at 2.384 g/cm³", "family": "covalent amorphous films", "design": {"base": "Si", "second": "N", "second_percent": 44, "third": null, "third_percent": 0, "fourth": null, "fourth_percent": 0, "packing": 85}, "nominal_atomic_percent": {"N": 44.0, "Si": 56.0}, "method": "Learned potentials (NEPs) cooled 6 melts of about 100 atoms (starting temperature 3400 to 3800 K) at 6.3 to 100 K/ps, at the design's density. Of several coolings of each, the amorphous one of lowest energy was annealed by the learned potential PET-MAD. The amorphous ones were 6 from NEP89. r²SCAN+rVV10 then relaxed each glass's atoms at 0 K. Springs hindered gas molecules from forming while it was hot, and where there is Si they also hinder any O from bonding to C or H. The density is an input. So fast a quench leaves far more dangling bonds than a real film has, and the composition may really crystallise or unmix. VASP then calculated the cells in r²SCAN+rVV10 at one k-point, without spin. A cell counts as relaxed if no force is over 0.15 eV/Å. A learned potential proposes how the ions follow a strain or a field, and directions in which it slides are pinned. That can leave one cell's modulus a fifth too high. The moduli are Voigt's averages, an upper bound. Neighbours are counted within 0.4 Å of the sum of their covalent radii but not across four-membered rings, and their means are over the atoms other than hydrogen. The mean bond length averages each kind of bond's median, and leaves out bonds to hydrogen. The formation energy is from the elements' crystals and molecules, whose runs had their own cutoff and k-meshes, with no correction. The electrons' responses are plain r²SCAN's. The spectrum is of independent electrons on a finer mesh, with the empty bands raised by HSE06's shift. The index is at 633 nm, from ε∞ in a finite field, with that spectrum's dispersion. A defect's absorption can pull a cell's index below √ε∞.", "check_against_measurements": {"summary": "Against measurements on deposited films, at their measured densities, this method's mean error, and its root-mean-square error in a change, were: Young's modulus 15% high and 31% (9 cases, and 4 with no value); index 31% high and 76% (10 cases, and 7 with no value); dielectric constant κ 4% low and 23% (13 cases, and 1 with no value). Over amorphous materials of all sorts, they were 1% high and 2% for 50 bond lengths, and 1% high and 13% for 53 coordination numbers. The index did no better than predicting no change. No formation energy or thermal conductivity was compared.", "properties": {"Young's modulus": {"bar": "missed, with an error in a change of 31%, against a bar of 22% and 143% for predicting no change", "least_change_taken_as_resolved": "37%"}, "dielectric constant κ": {"bar": "missed, with an error in a change of 23%, against a bar of 15% and 40% for predicting no change", "least_change_taken_as_resolved": "27%"}, "mean bond length": {"bar": "missed, with an error in a change of 2.7% among films, against a bar of 2% and 22% for predicting no change", "least_change_taken_as_resolved": "4%"}, "mean coordination number": {"bar": "missed, with an error in a change of 13% (15% among films), against a bar of 10% and 69% for predicting no change", "least_change_taken_as_resolved": "17%"}}, "failed": {"refractive index": "an error in a change of 76%, against a bar of 3.5% and 18% for predicting no change"}}, "density_g_per_cm3": {"mean": 2.384, "standard_error": 0.0, "cells": 6}, "youngs_modulus_gpa": {"mean": 161.579, "standard_error": 3.008, "cells": 6}, "refractive_index": {"mean": 2.691, "standard_error": 0.024, "cells": 2}, "static_dielectric_constant": {"mean": 8.849, "standard_error": 0.026, "cells": 2}, "mean_coordination": {"mean": 3.51, "standard_error": 0.012, "cells": 6}, "mean_bond_length_angstrom": {"mean": 1.92, "standard_error": 0.003, "cells": 6}, "formation_energy_ev_per_atom": {"mean": -0.677, "standard_error": 0.007, "cells": 6}, "pressure_gpa": {"mean": -4.959, "standard_error": 0.519, "cells": 6}, "reuss_lower_bound_on_youngs_modulus_gpa": 156.776, "neighbours": {"N": {"Si": {"number": 3.0, "median_distance_angstrom": 1.76}}, "Si": {"N": {"number": 2.357, "median_distance_angstrom": 1.76}, "Si": {"number": 1.554, "median_distance_angstrom": 2.404}}}, "notes_on_the_results": {"remarks": ["Cell 3 gave no response to a field. Its ε∞ was very uneven or far too large, as a level in the gap can make it, and is left out.", "Cell 4 gave no response to a field. The electrons didn't reach self-consistency.", "The cells that count have small voids, as 4% of their volume lies over 2.5 Å from any atom.", "HSE06's highest filled and lowest empty levels at Γ, which may be a defect's, lie 1.43, 1.72, 0.56, 1.11 eV apart in the cells. It puts the six levels on each side of the gap 0.52 eV further apart, on average, than r²SCAN does.", "The cells' own indices are 2.670, 2.717.", "These cells' mean spectrum absorbs at the index's wavelength (α is about 50,000 cm⁻¹), so that figure is the real part."]}, "run_times": ["melt and quenches on learned NEPs in LAMMPS, and an anneal on PET-MAD-S 1.6, 6 runs (100 atoms): 4,711 to 5,543 s each on 4 vCPUs (AMD EPYC).", "r²SCAN+rVV10 relaxation in VASP, 6 runs (100 atoms): 404 to 838 s each on 16 vCPUs (AMD EPYC, Intel Xeon).", "r²SCAN response to a field in VASP, 3 runs (100 atoms): 850 to 1,832 s each on 16 vCPUs (AMD EPYC, Intel Xeon).", "r²SCAN response to a field in VASP (again, by damped steps, as the Born charges had missed their sum rule), 3 runs (100 atoms): 3,353 to 4,739 s each on 16 vCPUs (AMD EPYC).", "r²SCAN+rVV10 force constants in VASP, 3 runs (100 atoms): 445 to 784 s each on 16 vCPUs (AMD EPYC, Intel Xeon).", "r²SCAN+rVV10 elastic constants in VASP, 6 runs (100 atoms): 790 to 1,394 s each on 16 vCPUs (AMD EPYC, Intel Xeon).", "HSE06 levels in VASP, 4 runs (100 atoms): 124 to 180 s each on 16 vCPUs (AMD EPYC).", "r²SCAN optical spectrum in VASP, 4 runs (100 atoms): 305 to 549 s each on 16 vCPUs (AMD EPYC, Intel Xeon).", "r²SCAN response to a field in VASP, with no result: 5,510 s on 16 vCPUs (AMD EPYC)."]}